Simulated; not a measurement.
{"formula": "ZrTi3Se6", "space_group": "R-3", "property": "magnetic ground state among collinear orders", "method": {"name": "r²SCAN", "program": "dft", "known_error": "On metals with no moment on V to Ni or in an f shell in our tests, it told rightly whether a magnet has a net moment or is an antiferromagnet in 4 of 7, gave moments to 7 of 18 that have no magnetic order, and made weak magnets' moments several times too large. Its competing phases and elements may have used any of our builds. Put on one zero, their energies agreed within 0.13 meV per atom in nine of ten, but about one magnetic run in fifty ended in another state."}, "notes": ["The moments are spins alone, and a site's is that within a sphere whose radius is about 0.4 of its atom's shortest bond.", "A label such as Ti1 counts that element's sites, in the structure's order.", "Without a U, r²SCAN can turn an insulating sulfide or selenide with moments into a metal, as r²SCAN did GaV₄S₈ in our tests, though most such metals had no gap in HSE06 either.", "r²SCAN can give a metal moments that are too large, or that the real one lacks, and can choose the wrong order."], "caution": "Some of these results are doubtful; see the notes after them.", "values": {"magnetic_order": "antiferromagnetic", "kind_of_order_is_decided_in_this_method": false, "net_moment_μB_per_formula_unit": 0.0, "site_moments_μB": {"Ti1": [0.84, -0.84], "Ti2": [0.51, -0.51]}, "list_of_orders": [{"order": "the ground state's order (spins opposed in 1/3 of the Ti1–Ti2 pairs at 3.67 Å and all of the Ti2–Ti2 pairs at 6.12 Å)", "energy_meV_per_magnetic_atom": -1.8}, {"order": "parallel spins", "energy_meV_per_magnetic_atom": 0}, {"order": "parallel spins (0.8 μB on only 2/3 of the Ti)", "energy_meV_per_magnetic_atom": 1.0}, {"order": "spins opposed in all of the Ti1–Ti2 pairs at 3.67 Å and all of the Ti2–Ti2 pairs at 6.12 Å (0.3 to 0.8 μB on Ti)", "energy_meV_per_magnetic_atom": 10.4}]}, "structure": {"cell": {"a": 6.36, "c": 18.746}, "sites": [["Zr", "3a", 0, 0, 0], ["Ti", "3b", 0, 0, 0.5], ["Ti", "6c", 0, 0, 0.1637], ["Se", "18f", 0.0019, 0.3405, 0.9145]], "relaxed_in": "r²SCAN", "starting_structure": "a calculated one from the Open Quantum Materials Database"}, "ground_state": {"method": "r²SCAN", "program": "dft", "energy_above_hull_meV_per_atom": 35}, "notes_on_the_results": {"notes": ["By their coarse meshes of k-points, the list's energies can be several meV off.", "The magnetic order is undecided, since the lowest states are too close to rank with confidence. One of them has a net moment of 2.2 μB per formula unit, and the values are for another. Spins are opposed in 1/3 of the Ti1–Ti2 pairs at 3.67 Å and in 2/3 of the Ti2–Ti2 pairs at 3.67 Å. The spins form (101) layers 1.8 Å apart, three up and three down.", "This is the lowest state found from 12 collinear starts. The list's distances and energies, per Ti, are from rougher runs with fewer k-points, on the structure relaxed from parallel spins. With the two compared states relaxed and with the full k-points, this state lies 3.4 meV per Ti below parallel spins. The list leaves out further states, from +7.1 up.", "In its magnetic order, a distortion shifts atoms by up to 0.04 Å, which is averaged out in the structure that is given. Before that averaging, Ti2 has 6 Se at 2.59 to 2.64 Å."]}}